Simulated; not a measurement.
{"formula": "MgFe3Cr8O16", "space_group": "P-4m2", "property": "band gap and magnetic moments under pressure", "method": {"name": "r²SCAN+U (U = 2.5 eV on Fe and 1 eV on Cr), from cells of slightly less and more volume with the shape and atoms relaxed, at 0 K", "program": "dft", "known_error": "In our tests of r²SCAN on nine mostly stiff crystals without moments, the gap's dE/d ln V was on average 1.0 eV from the measured one and its dE/dP 7 meV per GPa, though a soft crystal's error per GPa can be many times that, and those tests say nothing of a magnet's slopes."}, "notes": ["The remaining notes are on the crystal's structure and ground state.", "In our tests on oxides, the gap in r²SCAN with a U missed measured ones by 0.5 eV on average, and was about as often too wide as too narrow.", "r²SCAN+U can choose the wrong magnetic order, or give one to a crystal that really has none."], "caution": "Some of these results are doubtful; see the notes after them.", "values": {"gap_slope_with_pressure_meV_per_GPa": -2.9, "gap_slope_with_log_volume_eV": 0.56, "least_direct_gap_slope_with_log_volume_eV": null, "log_moment_slope_with_log_volume": 0.21, "hydrostatic_bulk_modulus_GPa": 191}, "structure": {"cell": {"a": 5.89, "c": 8.49}, "sites": [["Mg", "1a", 0, 0, 0], ["Fe", "1c", 0.5, 0.5, 0.5], ["Fe", "2g", 0, 0.5, 0.2517], ["Cr", "4j", 0.2498, 0, 0.3735], ["Cr", "4k", 0.249, 0.5, 0.8758], ["O", "4j", 0.227, 0, 0.6088], ["O", "4j", 0.2697, 0, 0.1375], ["O", "4k", 0.227, 0.5, 0.6409], ["O", "4k", 0.2722, 0.5, 0.1101]], "relaxed_in": "r²SCAN+U (U = 2.5 eV on Fe and 1 eV on Cr)", "starting_structure": "a calculated one from the Materials Project"}, "ground_state": {"method": "r²SCAN+U", "program": "dft", "energy_above_hull_meV_per_atom": 0, "band_gap_eV": 2.01, "magnetic_order": "ferrimagnetic", "kind_of_order_is_decided_in_this_method": false}, "notes_on_the_results": {"notes": ["With 2% less and more volume (steps of 0.02 in ln V), and the shape and atoms relaxed, in the same magnetic order, the pressure changes by +3.98 and −3.66 GPa, which is a bulk modulus of 191 GPa. Each 1% of volume changes a by 0.36% and c by 0.28%.", "The r²SCAN+U gap changes by −11 meV when squeezed and by +11 meV when stretched, so dE/d ln V is 0.56 eV and dE/dP is −2.9 meV per GPa.", "The least direct gap is given no slope, since the cell folds the bands of a smaller one.", "The integral of the spin density's size, which is 1.27 μB per atom, changes by −0.42% when squeezed and by +0.42% when stretched, so d ln m/d ln V is 0.21.", "A slope of under 1 eV in the volume is within the method's error, so even its sign is unsure.", "The remaining notes are on the crystal's structure and ground state.", "The magnetic order is undecided, since the states that were compared may fill their orbitals differently.", "In its magnetic order, a distortion strains the crystal by up to 0.3% and shifts atoms by up to 0.02 Å, which is averaged out in the structure that is given."]}, "run_times": {"this_property": ["r²SCAN+U relaxation in a fixed cell, 7 runs (28 atoms, 150 k-points, spin-polarised): from 85 s (2 steps) to 3.6 min (5 steps) on 16 vCPUs (AMD EPYC), summing to 18 min.", "r²SCAN+U single point with band energies, 3 runs (28 atoms, 150 k-points, bands at 54 k-points, spin-polarised): 73 to 92 s each on 16 vCPUs (AMD EPYC), summing to 4.2 min.", "Together these used 5.9 vCPU-hours."]}}